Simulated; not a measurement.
{"formula": "AcCr3(BO3)4", "space_group": "R32", "property": "relaxed structure and formation energy", "method": {"name": "r²SCAN+U (U = 1 eV on Cr)", "program": "dft", "known_error": "On oxides and halides with a U in our tests, it missed measured formation enthalpies by 0.03 eV per atom and volumes by 1% on average."}, "notes": ["A learned potential took the relaxation's first steps, and DFT finished it. No distortion of lower symmetry was looked for, except any that an order of spins or orbitals brings, so the crystal may be unstable against one.", "The values with spin–orbit coupling rest on a further run, with no atom moved and the spins started along c. All the others leave it out.", "The hull is built from a list of measured and predicted phases of these elements, in the same method. Most of those were relaxed by a learned potential and then loosely by DFT, which in a few left the potential's cell as it was.", "The energies of the metals with a U, and of O₂, F₂ and Cl₂, each have a shift that is fitted to measured formation enthalpies.", "A label such as B1 counts that element's sites, in the structure's order.", "Our list of phases has no other structure of this formula, so none was compared.", "Actinium has no stable isotope, so this crystal is radioactive.", "In our tests on oxides, the gap in r²SCAN with a U missed measured ones by 0.5 eV on average, and was about as often too wide as too narrow.", "r²SCAN+U can choose the wrong magnetic order, or give one to a crystal that really has none."], "caution": "Some of these results are doubtful; see the notes after them.", "structure": {"cell": {"a": 9.61, "c": 7.658}, "sites": [["Cr", "9d", 0.5578, 0, 0], ["Ac", "3a", 0, 0, 0], ["B", "3b", 0, 0, 0.5], ["B", "9e", 0.4382, 0, 0.5], ["O", "9e", 0.5837, 0, 0.5], ["O", "9e", 0.8553, 0, 0.5], ["O", "18f", 0.0321, 0.223, 0.1929]], "relaxed_in": "r²SCAN+U (U = 1 eV on Cr)", "before_relaxation": {"source": "a calculated one from the Alexandria database", "space_group": "R32", "cell": {"a": 9.709, "c": 7.808}, "sites": [["Cr", "9d", 0.5565, 0, 0], ["Ac", "3a", 0, 0, 0], ["B", "3b", 0, 0, 0.5], ["B", "9e", 0.4399, 0, 0.5], ["O", "9e", 0.5851, 0, 0.5], ["O", "9e", 0.856, 0, 0.5], ["O", "18f", 0.0296, 0.2203, 0.1918]]}}, "values": {"formation_energy_eV_per_atom": -2.754, "energy_above_hull_meV_per_atom": 23, "band_gap_eV": 3.31, "gap_is_direct": false, "least_direct_gap_eV": 3.35, "density_g_per_cm3": 5.03, "volume_Å3_per_atom": 10.21, "magnetic_order": "ferrimagnetic", "kind_of_order_is_decided_in_this_method": false, "net_moment_μB_per_formula_unit": 3.0, "formation_energy_with_spin_orbit_eV_per_atom": -2.753, "band_gap_with_spin_orbit_eV": 3.31, "dimensions_of_bonding": 3, "is_polar": false, "nearest_neighbours_Å": {"B–O": 1.36, "Cr–O": 1.93, "Ac–O": 2.49}, "neighbours": {"Cr": "6 O (2 at 1.93, 2 at 2.03 and 2 at 2.05 Å) [CrO₆ octahedron, angles 80 to 95°]", "Ac": "6 O at 2.49 Å [distorted AcO₆ trigonal prism; 6 more O at 3.16 Å]", "B1 and B2": "3 O at 1.36 to 1.40 Å", "O1 and O2": "1 B at 1.39 to 1.40 Å and 2 Cr at 2.03 to 2.05 Å", "O3": "1 B at 1.36 Å, 1 Cr at 1.93 Å (B–O–Cr 138°) and 1 Ac at 2.49 Å"}, "shortest_distances_of_other_pairs_Å": {"Cr–Cr": 3.13, "Cr–Ac": 3.81}, "lowest_mixture_of_other_formulas": [{"formula": "CrBO3", "space_group": "R-3c", "share_of_atoms": 0.75, "formation_energy_eV_per_atom": -2.55, "structure_is_from": "the Materials Project"}, {"formula": "AcBO3", "space_group": "Pnma", "share_of_atoms": 0.25, "formation_energy_eV_per_atom": -3.455, "structure_is_by_analogy": true}], "energy_above_that_mixture_meV_per_atom": 23}, "notes_on_the_results": {"notes": ["Through its 6 O, Cr shares edges with 2 Cr, and corners with 2 Ac and 6 B. Through its 6 O, Ac shares corners with 6 Cr and 6 B. Through its 3 O, B1 shares corners with 6 Cr. Through its 3 O, B2 shares corners with 4 Cr and 2 Ac.", "The formation energy is relative to Cr's fitted energy, fcc Ac, α-rhombohedral B and O₂'s fitted energy.", "The magnetic order is undecided, since the lowest states are too close to rank with confidence.", "The gap depends on the order: in r²SCAN+U and on the same k-points, another state, with a net moment of 9.0 μB per formula unit, has a gap that is 0.32 eV narrower.", "Occupations of the d shells' natural orbitals, out of 1 for each spin, with U = 1 eV on Cr: Cr, majority 0.98 × 3, 0.29, 0.28 and minority 0.23, 0.22, 0.08 × 2, 0.07.", "The band gap is indirect, from a point near k = (0.02, 0.35, 0.74) to Γ. Both edges of the gap belong to the majority spin. The least direct gap within one spin lies at Γ. Here k is in the reciprocal axes of the conventional cell."]}, "run_times": {"relaxation_and_ground_state": ["The learned potential PET-OMat, first guess at the structure, which DFT may not use (20 atoms): 11 s on 4 vCPUs (AMD EPYC).", "r²SCAN+U single point, 9 runs: from 18 s (20 atoms, 28 k-points, light settings) to 53 s (20 atoms, 54 k-points, spin-polarised) on 4 vCPUs (Intel Xeon), summing to 5.5 min.", "r²SCAN+U single point, 10 runs (spin-polarised): from 11 s (40 atoms, 16 k-points, light settings) to 3.2 min (80 atoms, 4×4×4 k-mesh) on 16 vCPUs, summing to 9.4 min.", "r²SCAN+U relaxation, 3 runs (spin-polarised): from 80 s (20 atoms, 54 k-points, 7 steps) to 3.7 min (40 atoms, 128 k-points, 4 steps) on 16 vCPUs, summing to 7.6 min.", "r²SCAN+U single point with band energies, 4 runs (20 atoms, spin-polarised): from 29 s (36 k-points, bands at 17 k-points) to 3.0 min (256 k-points, bands at 118 k-points) on 16 vCPUs (Intel Xeon), summing to 5.8 min.", "r²SCAN+U+SOC single point with band energies (20 atoms, 36 k-points, bands at 17 k-points): 2.1 min on 16 vCPUs (Intel Xeon).", "Together these used 7.0 vCPU-hours."]}}